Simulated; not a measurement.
{"formula": "Sr3Ga3Ge2NbO14", "space_group": "P321", "property": "electronic permittivity and Born charges", "method": {"name": "HSE06 perturbation theory, with the ions held, on the structure from r²SCAN", "program": "dft", "known_error": "In our tests of HSE06 on 19 crystals without moments, the electronic permittivity was typically 2% from the measured one, and at worst 35% too low."}, "notes": ["Those differ slightly, which adds to the error of any difference between the runs, and can by itself fail a check.", "The indices and the reflectance, at normal incidence, hold well below the gap and above the vibrations, and the polarisability is by Clausius and Mossotti's relation. A single permittivity is a mean over directions, and the single index and the reflectance follow from the mean electronic permittivity. The principal indices are listed lowest first, and the birefringence is their spread.", "Tensors have x along a and y in the plane of a and b, and a Born tensor is that of the atom at its site's listed position, with a row for each direction of the field. An element's sites are numbered in the structure's order.", "The structure's stability wasn't tested in HSE06.", "The remaining notes are on the crystal's structure and ground state.", "In a wide-gap oxide of Ti, V, Nb, Ta, Mo or W, the gap in r²SCAN is typically 0 to 15% below the measured edge of absorption, by our tests."], "caution": "Some of these results are doubtful; see the notes after them.", "structure": {"cell": {"a": 8.39, "c": 5.12}, "sites": [["Sr", "3e", 0.4247, 0, 0], ["Ga", "3f", 0.7519, 0, 0.5], ["Ge", "2d", "1/3", "2/3", 0.4686], ["Nb", "1a", 0, 0, 0], ["O", "2d", "1/3", "2/3", 0.8034], ["O", "6g", 0.0897, 0.2183, 0.7666], ["O", "6g", 0.1587, 0.6951, 0.3201]], "relaxed_in": "r²SCAN", "starting_structure": "a calculated one from the Materials Cloud three-dimensional crystals database, as copied in the data set Massive Atomic Diversity"}, "values": {"electronic_permittivity": 3.29, "refractive_index": 1.82, "principal_refractive_indices": [1.792, 1.792, 1.861], "birefringence": 0.069, "reflectance_below_the_gap": 0.084, "electronic_polarisability_Å3_per_formula_unit": 32.3, "electronic_permittivity_tensor": [[3.21, 0, 0], [0, 3.21, 0], [0, 0, 3.46]], "born_charges_e": [{"site": "Sr", "mean": 2.53, "tensor": [[2.81, 0, 0], [0, 2.45, -0.09], [0, -0.05, 2.33]]}, {"site": "Ga", "mean": 3.03, "tensor": [[3.33, 0, 0], [0, 2.47, 0.51], [0, -0.36, 3.28]]}, {"site": "Ge", "mean": 3.17, "tensor": [[3.25, 0.03, 0], [-0.03, 3.25, 0], [0, 0, 3.02]]}, {"site": "Nb", "mean": 6.11, "tensor": [[5.36, 0, 0], [0, 5.36, 0], [0, 0, 7.61]]}, {"site": "O1", "mean": -1.81, "tensor": [[-1.67, 0.03, 0], [-0.03, -1.67, 0], [0, 0, -2.09]]}, {"site": "O2", "mean": -2.27, "tensor": [[-1.57, 0, 0.35], [0.03, -2.54, 0.93], [0.31, 1.0, -2.71]]}, {"site": "O3", "mean": -1.98, "tensor": [[-2.68, 0.3, 0.01], [0.31, -1.58, -0.1], [-0.08, -0.11, -1.67]]}]}, "ground_state": {"method": "r²SCAN", "program": "dft", "energy_above_hull_meV_per_atom": 0, "magnetic_order": "none"}, "notes_on_the_results": {"notes": ["The field's k-mesh was a little too coarse. So HSE06's response is corrected by two thirds of the change that r²SCAN shows from that mesh to a converged one, since HSE06's electronic permittivity changed by about that share in our tests. Uncorrected, the mean electronic permittivity is 3.27."]}, "run_times": {"this_property": ["HSE06 single point (23 atoms, 9 k-points): 16 s on 16 vCPUs (AMD EPYC).", "HSE06 DFPT permittivity and Born charges with their ground state (23 atoms, 9 k-points): 12 min on 16 vCPUs (AMD EPYC).", "r²SCAN DFPT permittivity and Born charges with their ground state (23 atoms, 9 k-points): 2.2 min on 4 vCPUs (AMD EPYC).", "r²SCAN DFPT permittivity and Born charges with their ground state (23 atoms, 36 k-points, further k-points of its own for the field's response): 23 s on 16 vCPUs (AMD EPYC).", "Together these used 3.4 vCPU-hours."]}}